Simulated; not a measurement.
{"film": "amorphous In–Ga–Zn oxide (In:Ga:Zn = 2:1:1)", "defect": "a doubly ionised oxygen vacancy", "series": "Oxygen vacancies in whole cells of amorphous In–Ga–Zn oxides, from film to film", "method": "Plane-wave PAW DFT in our DFT code, at the one k-point (¼, ¼, ¼) and at the film's own fixed lattice. r²SCAN found the structures, with the middle of a smooth cutoff at 330 eV in the searches and then at 540 eV. HSE06, DD-PBE0 and HISS are single points at those structures, at 510 eV. DD-PBE0 has 1/ε∞ = 0.267 of exact exchange, by the film's calculated ε∞, and HISS is a double range-separated hybrid. An even number of electrons was relaxed without spin, and then tested for a lower magnetic state in r²SCAN, but not in the hybrids. \"HSE06, relaxed\" has each structure converged again in HSE06. The search alone was at the k-point (½, ½, ½). A site is named by the metals about its O in the perfect film. A vacancy's site is the O's place that is left over when all O are matched to those by the least movement. The vacancy was relaxed at every O, and again with each near O halfway into it. Further starts came from a learned potential, which relaxed nine hard shakes at every O, and annealed the 16 lowest sites for 16 ps at up to 900 K. The neutral vacancy was relaxed at every O and about the lowest ionised forms, with metals drawn together, but had no anneal of its own, which may raise the level. A neutral form counts only if it keeps its electrons, though one that gives them to the conduction band may lie lower. A minimum or a hop wasn't kept if its atoms that move over 0.5 Å (16 or more, for a neutral form) form a chain across the cell, and so join their own images. A glass can relax for good when it's disturbed. So at low or limiting minima the defect was undone and the film relaxed, and any gain of over 0.05 eV was added back there, and at each minimum that is nearer to that film than to the first. That test can miss a gain, so a low site may still owe some of its depth to one. It can also find a gain that a form hadn't taken, which puts that form too high. A vacancy's O was put back in its own place and in other holes, 24 of them for the lowest sites. A minimum's chain across the cell was counted from the first film. But once the search had ended, up to two refused minima of charge +2 were tested further, if they lay over 0.05 eV under the lowest and had no chain as counted from a film that had relaxed for good. Each was kept if it stayed that low after more tests for a gain, and also after allowing for its change against plain vacancies in a cell four times as large. A gain that those tests found was also added back at any kept minimum that is nearer to its film than to every earlier one. The table's energies are r²SCAN single points at 540 eV on the search's structures. An O's lowest minimum may also be one that the search for hops came upon, and the low sites were searched hardest. The cell's lowest were relaxed again at 540 eV. A linear fit of ours, of the hybrids' energies to interatomic distances, then picked any further minima of charge +2 that a hybrid might put under the lowest, and up to three of those were converged too. One was passed over if it lay in another relaxed film, or if its own or a neighbour's undoing showed a gain in r²SCAN, or by that fit one of over half its depth in a hybrid. No value is the fit's. A formation energy has the Fermi level at the same method's conduction edge, with the atoms at rest, counts O from ½O₂ and H from ½H₂, and has Kumagai and Oba's correction for a charge's images, as the mean over the cell's converged structures at that charge. The level is the Fermi level at which the lowest forms that were found at the two charges tie, wherever they lie in the cell. It's counted from that edge, so one in the gap is negative. Lengths, charges and harmonic wavenumbers are r²SCAN's. In, Ga and Zn count as bonded to O within 2.65, 2.35 and 2.5 Å, and to H within 2.45, 2.2 and 2.25. A bond to O is broken or made if it passes that by 0.15 Å on both sides.", "film's_making": "The film is modelled by 8 cubic, periodic and stoichiometric cells of 171 atoms, with no surface and no hydrogen of their own. A learned potential cooled each from a melt, at 10 K/ps from 1,900 to 700 K, at no pressure. r²SCAN relaxed the cells to zero pressure, though a cube keeps a shear stress of about 1 GPa, and aged them: it put a vacancy (neutral, and +2) or a proton at each O, or a hydride beside each metal atom, relaxed, undid that and relaxed again, and kept any form that was over 0.04 eV lower with no O–O or metal–metal bond. A wider search can still find lower ones. A sputtered or ALD film isn't made so, and its structure may differ.", "known_errors": "In six cells of different compositions, r²SCAN's search for the ionised vacancy went on with more starts at every O, about 65% more hops and a longer anneal at 1,000 K, which lowered the lowest site in two, by 0.05 and 0.15 eV (2 and 10% of the long-range barrier). None of those cells was of lowered density. A minimum that is nearer to several relaxed films than to the first takes the greatest of their gains, which may be too much. At the search's own sites every method takes r²SCAN's gain, which the lowest has in about a third of the cells. Some of a site's depth in a hybrid may be a gain of the film's that r²SCAN lacks. The remaining tests were of defects at single sites in such films. Forms in five compositions were relaxed again in cells eight times as large, in r²SCAN at the lower cutoff and with no new search. Some bare vacancies then gave their electrons to the band, and fell by 0.4 to 1.5 eV (30% of r²SCAN's gap or more), so the small cell can hold forms that a film wouldn't. They were all three neutral ones whose filled level lay within 0.3 eV of the conduction edge, three of 13 from there to 0.7, and seven of nine at +1 within 0.6, but none of 13 deeper forms. With electrons kept at the defect, 39 levels moved by 0.05 eV (root mean square; 4% of that gap), and 81 formation energies by 0.06, but 20 others, in which more than five atoms move over 0.5 Å, by 0.18 (15%). At the same structures, 16 r²SCAN levels differed in VASP by 0.04 eV, and 40 formation energies by 0.07 (root mean squares; 3 and 5% of the gap). From each method's conduction edge, 29 levels lay on average 0.57 eV higher in r²SCAN than in the RPA with G₀W₀'s edge, and 0.40 higher in HSE06 (19 and 14% of G₀W₀'s gap). DD-PBE0's and HISS's differed from the RPA's by 2 and 5% of it (root mean squares), though their gaps are 17% wider.", "lab_check": "We found no measured thermodynamic level or formation energy of this defect in an amorphous film, so those and their trends with composition are unchecked. In crystalline ZnO, each method makes the vacancy deep, with no stable +1 charge, as is observed. Its filled level's depth there was 32% (1.0 eV) less than its absorption peak's energy in HSE06, which misses our bar of 0.8 eV, and 9 to 11% less in DD-PBE0 and HISS. With no bar set, 53 neutral vacancies' filled levels in amorphous InGaZnO₄ were compared with the mean optical depths of states in two sorts of transistor, which were put down to vacancies only by comparison with DFT. On average HSE06's were 17 and 31% too shallow, DD-PBE0's 36 and 13% too deep, and HISS's within 15%. HSE06's gap of amorphous InGaZnO₄ is 21% under measured ones, and DD-PBE0's and HISS's are 8 to 9% over.", "cell": {"name": "cell 7", "atoms": "In36 Ga18 Zn18 O99", "side_Å": 13.11, "film's_density_g/cm³": 6.1, "defects_per_cm³": "4e+20"}, "table_in_r²SCAN": {"columns": "the O that was taken out and its metals; after a plain relaxation, the O whose place is vacant, the furthest move of an atom in Å and the energy; and the energy of the lowest minimum that was found with the first O's place vacant. Energies are in eV, over the table's lowest.", "rows": ["72 In3Zn 72 0.8 1.18 1.18", "73 In2Ga 73 1.1 2.62 1.97", "74 GaZn2 74 0.5 2.23 2.22", "75 In3 75 1.1 2.46 2.46", "76 In4 76 1.0 1.89 1.84", "77 In3Ga 77 0.8 1.95 1.95", "78 In3Zn 78 1.9 1.08 1.04", "79 In2Zn 79 0.9 0.78 0.78", "80 InGaZn2 80 0.8 1.45 0.47", "81 In2Zn 81 1.3 0.66 0.21", "82 In3 82 0.8 1.91 1.91", "83 In2Ga2 83 1.1 0.35 0.00", "84 InZn2 84 1.1 1.67 1.67", "85 In3Ga 85 1.5 1.01 0.45", "86 In4 86 0.5 2.14 2.14", "87 In2Ga 154 1.5 2.00 1.70", "88 InGaZn 88 0.7 1.34 0.97", "89 In3 100 2.1 1.74 1.35", "90 InGa2 90 0.8 1.40 1.40", "91 In2Ga 95 2.4 0.59 1.22", "92 In4 92 1.1 2.33 2.33", "93 GaZn3 93 1.3 1.27 1.26", "94 In3Ga 94 0.8 2.24 1.90", "95 In2Ga 95 0.6 1.11 0.59", "96 In3 96 0.9 0.62 0.62", "97 InGaZn2 97 0.6 2.55 2.33", "98 In2GaZn 98 1.1 3.08 3.08", "99 In2Ga 99 0.5 2.19 1.46", "100 In3Zn 100 1.0 1.74 1.60", "101 In2Ga2 101 1.2 1.95 1.80", "102 In4 78 1.9 1.61 none", "103 In2GaZn 103 0.7 1.92 1.32", "104 In2GaZn 104 0.8 2.21 1.89", "105 In2GaZn 105 1.1 2.79 2.79", "106 In2Ga 106 0.8 2.28 2.28", "107 In3 107 0.8 1.13 1.02", "108 In2Ga 108 0.9 1.91 1.67", "109 In3 109 0.9 1.04 1.04", "110 InGaZn 110 1.2 0.62 0.62", "111 In3Zn 111 0.6 2.16 2.05", "112 In2Zn2 166 1.7 2.02 3.44", "113 InGa2Zn 113 1.6 1.51 1.49", "114 In2Zn 114 0.4 2.22 2.21", "115 In2Ga 115 1.0 2.12 2.12", "116 InZn3 116 1.9 0.71 0.69", "117 InGaZn 117 1.1 1.69 1.10", "118 In4 118 0.4 2.40 1.67", "119 In2GaZn 119 0.8 1.98 1.85", "120 In3Zn 96 2.0 0.62 0.77", "121 InGa2 121 0.9 1.19 1.06", "122 In2GaZn 122 1.7 1.47 1.25", "123 InGaZn 123 1.0 2.76 2.76", "124 In3 124 0.7 1.68 1.56", "125 In3Zn 125 1.2 1.60 1.60", "126 In2Ga 126 1.3 2.23 1.62", "127 In2Zn 143 2.2 1.21 1.37", "128 In2Zn 128 0.9 2.38 2.38", "129 In2Ga 129 0.8 1.37 1.37", "130 In2Ga 130 1.4 1.51 0.98", "131 In4 131 1.2 1.41 1.41", "132 InGaZn 132 0.4 2.26 2.24", "133 In2GaZn 133 0.8 1.96 1.92", "134 In2Ga 134 0.5 2.94 2.94", "135 In2Ga 135 0.8 2.55 2.55", "136 InZn3 136 0.9 1.34 1.27", "137 InGaZn 162 2.5 0.70 2.71", "138 GaZn2 136 2.0 1.96 none", "139 Ga2Zn2 139 1.4 2.32 2.32", "140 InGaZn2 140 1.0 0.94 0.32", "141 InGaZn 141 0.8 3.25 1.75", "142 In4 142 0.7 1.38 0.86", "143 InGa2Zn 143 1.0 1.30 1.19", "144 In2Ga 144 1.8 1.71 1.71", "145 In2Ga 145 0.5 2.11 2.11", "146 In2Zn2 158 1.6 0.82 none", "147 In2Ga 147 1.0 2.16 2.16", "148 In3Zn 148 1.3 2.43 2.43", "149 In3Zn 149 1.0 0.41 0.18", "150 In2Ga 150 0.7 1.93 1.72", "151 Ga2Zn 107 3.3 1.13 none", "152 InGa2 152 1.3 1.11 1.12", "153 InGaZn 153 1.1 1.50 1.15", "154 In3 154 1.4 1.45 1.25", "155 In3Zn 155 0.6 1.55 1.42", "156 Ga2Zn 83 1.8 0.35 1.10", "157 InGaZn 157 1.7 1.30 1.30", "158 InGaZn2 158 0.8 0.78 0.38", "159 InGa2Zn 159 1.2 2.36 2.12", "161 InZn2 161 1.1 1.54 1.54", "162 In3Zn 162 1.2 0.70 0.33", "163 InGaZn 163 1.0 1.74 1.74", "164 In3Zn 164 0.8 2.74 2.51", "165 In2Ga 165 1.0 2.57 2.57", "166 In2Zn 166 0.9 2.03 1.73", "167 In3Ga 167 0.8 1.70 1.63", "168 GaZn2 168 1.2 2.63 1.85", "169 Ga3 83 2.1 0.35 2.19", "170 In2GaZn 170 1.1 1.00 0.82"], "after_a_plain_relaxation": {"mean_eV": 1.68, "standard_deviation_eV": 0.68, "mean_by_metals_eV": {"InGa2": "1.23 at 3 sites", "InGaZn2": "1.43 at 4 sites", "In3Zn": "1.47 at 11 sites", "In3": "1.50 at 8 sites", "In2Zn": "1.55 at 6 sites", "InGaZn": "1.71 at 10 sites", "InGa2Zn": "1.72 at 3 sites", "In3Ga": "1.73 at 4 sites", "In4": "1.88 at 7 sites", "In2Ga": "1.99 at 18 sites", "In2GaZn": "2.05 at 8 sites", "GaZn2": "2.28 at 3 sites"}}}, "O_whose_plain_relaxation_failed_or_spanned_the_cell": {"Ga2Zn": 1}, "cell's_gap_eV": {"r²SCAN": 1.35, "HSE06": 2.47, "DD-PBE0": 3.33, "HISS": 3.39, "HSE06, relaxed": 2.51}, "lowest_at_charge_+2": [{"site": "O 83 (In2Ga2)", "its_metals_in_the_perfect_film_(and_how_many_O_each_has)": "Ga at 1.85 Å (4 O), Ga at 2.09 Å (5 O), In at 2.20 Å (6 O), In at 2.43 Å (6 O)", "film's_change": {"furthest_move": "Ga by 1.31 Å", "move_over_0.5_Å": "2 Ga, 2 Zn, 6 O and 1 In", "bonds_broken": "2 In–O, 2 Ga–O and 2 Zn–O", "bonds_made": "5 In–O, 2 Ga–O and 2 Zn–O"}, "atoms_within_3.5_Å_xyz": "O 0.18 0.31 1.81; O -1.65 0.95 -1.15; In 0.01 0.50 -2.28; In -2.35 -0.79 -0.23; Ga 2.32 -0.99 -0.33; Ga -1.02 1.65 1.72; O 1.19 -2.29 0.37; O -1.13 -1.57 -1.92; O 1.72 -0.65 -2.06; O 2.85 0.56 0.50; In 0.07 -1.99 2.17; O -2.62 0.73 1.36; O -1.66 -2.42 0.85; Zn -0.40 -3.02 -0.75; O 1.20 2.21 -1.89; Zn 2.10 0.46 2.33; O -1.22 3.13 0.56; Zn 0.35 3.34 -0.66", "formation_energy_eV": {"r²SCAN": 1.54, "HSE06": 1.63, "DD-PBE0": 2.37, "HISS": 2.46, "HSE06, relaxed": 1.71}}, {"site": "O 83 (In2Ga2)", "its_metals_in_the_perfect_film_(and_how_many_O_each_has)": "Ga at 1.85 Å (4 O), Ga at 2.09 Å (5 O), In at 2.20 Å (6 O), In at 2.43 Å (6 O)", "film's_change": {"furthest_move": "Ga by 1.32 Å", "move_over_0.5_Å": "2 Ga, 9 O, 2 Zn and 2 In", "bonds_broken": "2 In–O, 2 Ga–O and 2 Zn–O", "bonds_made": "6 In–O, 2 Ga–O and 3 Zn–O"}, "atoms_within_3.5_Å_xyz": "O 0.16 0.30 1.73; O -1.68 0.95 -1.18; In -0.01 0.54 -2.30; In -2.28 -0.79 -0.21; Ga -1.02 1.66 1.70; Ga 2.34 -1.04 -0.40; O 1.22 -2.31 0.34; O -1.10 -1.56 -1.93; O 1.70 -0.58 -2.07; In 0.05 -2.04 2.15; O 2.89 0.49 0.50; O -2.62 0.75 1.35; O -1.64 -2.45 0.84; Zn 2.08 0.39 2.29; Zn -0.31 -3.01 -0.82; O 1.20 2.25 -1.93; O -1.26 3.13 0.53; Zn 0.32 3.34 -0.69", "formation_energy_eV": {"r²SCAN": 1.56, "HSE06": 1.63, "DD-PBE0": 2.37, "HISS": 2.47, "HSE06, relaxed": 1.71}}, {"site": "O 83 (In2Ga2)", "its_metals_in_the_perfect_film_(and_how_many_O_each_has)": "Ga at 1.85 Å (4 O), Ga at 2.09 Å (5 O), In at 2.20 Å (6 O), In at 2.43 Å (6 O)", "film's_change": {"furthest_move": "In by 1.58 Å", "move_over_0.5_Å": "3 In, 2 Ga, 12 O and 1 Zn", "bonds_broken": "7 In–O, 2 Ga–O and 1 Zn–O", "bonds_made": "6 In–O, 2 Ga–O and 2 Zn–O"}, "atoms_within_3.5_Å_xyz": "O 0.24 0.27 1.85; O -1.62 0.93 -1.12; In 0.10 0.36 -2.17; Ga 2.33 -0.87 0.01; In -2.35 -0.79 -0.17; O 1.74 -0.75 -1.74; Ga -0.96 1.62 1.80; O 1.25 -2.30 0.53; O -1.19 -1.57 -1.91; O -2.58 0.72 1.43; O -1.62 -2.43 0.89; O 1.24 2.12 -1.83; Zn -0.42 -3.00 -0.64; In 0.10 -2.09 2.31; O 3.00 0.66 0.78; Zn 0.39 3.28 -0.63; Zn 2.10 0.38 2.61; O -1.20 3.09 0.60", "formation_energy_eV": {"r²SCAN": 1.59, "HSE06": 1.86, "DD-PBE0": 2.64, "HISS": 2.92, "HSE06, relaxed": 1.93}}, {"site": "O 83 (In2Ga2)", "its_metals_in_the_perfect_film_(and_how_many_O_each_has)": "Ga at 1.85 Å (4 O), Ga at 2.09 Å (5 O), In at 2.20 Å (6 O), In at 2.43 Å (6 O)", "film's_change": {"furthest_move": "In by 1.58 Å", "move_over_0.5_Å": "3 In, 2 Ga and 7 O", "bonds_broken": "5 In–O, 2 Ga–O and 1 Zn–O", "bonds_made": "5 In–O, 2 Ga–O and 2 Zn–O"}, "atoms_within_3.5_Å_xyz": "O 0.21 0.28 1.79; In 0.11 0.36 -2.18; O -1.64 0.92 -1.17; In -2.35 -0.80 -0.20; Ga 2.31 -0.94 -0.12; Ga -0.99 1.63 1.76; O 1.24 -2.33 0.50; O 1.71 -0.88 -1.88; O -1.19 -1.56 -1.95; O -1.61 -2.44 0.84; O -2.62 0.76 1.36; O 1.24 2.10 -1.86; In 0.08 -2.07 2.28; O 2.94 0.60 0.68; Zn -0.41 -2.99 -0.69; Zn 2.07 0.37 2.53; Zn 0.35 3.28 -0.69; O -1.25 3.09 0.54", "formation_energy_eV": {"r²SCAN": 1.66, "HSE06": 1.97, "DD-PBE0": 2.74, "HISS": 3.03}, "notes": ["Converging it again in HSE06 moved an atom by 0.7 Å, to another structure, so that has no value."]}], "lowest_at_charge_0,_from_219_starts": [{"site": "O 142 (In4)", "trapped_electrons": {"of_the_highest_filled_level": "In with 3 O has 23% (and gains 0.67 e), In with 4 O has 13% (and gains 0.40 e)", "closest_of_those_metals": "In–In at 2.91 Å, against 3.69 in the perfect film"}, "film's_change": {"furthest_move": "Zn by 1.20 Å", "move_over_0.5_Å": "1 Zn, 3 O, 1 In and 1 Ga", "bonds_broken": "1 Ga–O and 2 Zn–O", "bonds_made": "3 In–O, 2 Ga–O and 3 Zn–O"}, "atoms_within_3.5_Å_xyz": "In 0.94 0.46 -1.58; In 0.57 -2.07 -0.20; O -0.21 2.05 -0.72; O 1.66 -0.87 1.38; In 0.25 0.84 2.30; O -1.36 -0.62 2.24; O -1.56 -2.29 -0.01; In -2.80 -0.53 0.50; Ga -1.58 2.76 0.32; O 3.04 0.93 -0.97; O -0.70 2.71 1.97; O -3.01 1.57 0.65; O -3.00 -0.79 -1.57; O 2.20 1.52 2.24", "formation_energy_eV": {"r²SCAN": 2.39, "HSE06": 2.18, "DD-PBE0": 2.22, "HISS": 2.65, "HSE06, relaxed": 2.17}}, {"site": "O 142 (In4)", "trapped_electrons": {"of_the_highest_filled_level": "In with 3 O has 22% (and gains 0.59 e), In with 4 O has 16% (and gains 0.45 e)", "closest_of_those_metals": "In–In at 2.95 Å, against 3.69 in the perfect film"}, "film's_change": {"furthest_move": "O by 0.91 Å", "move_over_0.5_Å": "3 O, 1 In and 1 Zn", "bonds_broken": "1 Zn–O", "bonds_made": "1 In–O and 2 Zn–O"}, "atoms_within_3.5_Å_xyz": "In 0.95 0.53 -1.58; In 0.57 -2.03 -0.17; O -0.14 2.09 -0.69; O 1.70 -0.88 1.43; In 0.30 0.81 2.33; O -1.33 -0.61 2.26; O -1.58 -2.27 0.01; In -2.78 -0.50 0.50; Ga -1.50 2.74 0.43; O 3.04 0.94 -0.98; O -2.94 1.59 0.68; O -0.62 2.71 2.05; O -2.99 -0.74 -1.58", "formation_energy_eV": {"r²SCAN": 2.57, "HSE06": 2.37, "DD-PBE0": 2.41, "HISS": 2.85, "HSE06, relaxed": 2.35}}], "level_(+2/0)_from_the_conduction_edge_eV": {"r²SCAN": 0.42, "HSE06": 0.28, "DD-PBE0": -0.07, "HISS": 0.09, "HSE06, relaxed": 0.23}, "methods_agree_on_its_sign": false, "notes": ["The defect was undone at 52 minima of charge +2, and gains of up to 0.48 eV were added back at 53 of all 563."], "run_times": ["rough r²SCAN relaxations of a search, in our DFT code, 86 runs (170 to 171 atoms): 77 to 691 s each on 8 vCPUs (AMD EPYC, Intel Xeon).", "relaxations with a learned potential, and not DFT, 2 runs (170 atoms): 105 to 131 s each on one shared H100.", "rough r²SCAN relaxations of a search, in our DFT code, 35 runs (170 atoms): 19 to 84 s each on one H200.", "anneals by molecular dynamics, and relaxations with a learned potential, and not DFT, 2 runs (170 atoms): 335 to 406 s each on one shared H100.", "r²SCAN single points at the search's sites, with the search for lower states, in our DFT code, 7 runs (170 atoms): 42 to 116 s each on one H200.", "rough r²SCAN relaxations of a search, in our DFT code (170 atoms): 50 s on one H100.", "r²SCAN relaxation and single point, in our DFT code, 11 runs (170 to 171 atoms): 12 to 15 s each on one H200.", "single points in HSE06, DD-PBE0, HISS, with the search for lower states, in our DFT code, 6 runs (170 atoms): 41 to 62 s each on one H100.", "HSE06 relaxation and single point, in our DFT code, 10 runs (170 to 171 atoms): 21 to 51 s each on one H200.", "single points in HSE06, DD-PBE0, HISS, with the search for lower states, in our DFT code, 17 runs (170 to 171 atoms): 38 to 81 s each on one H200.", "HSE06 relaxation and single point, in our DFT code (170 atoms): 30 s on one H100.", "single points in r²SCAN, HSE06, DD-PBE0, HISS, with the search for lower states, in our DFT code (171 atoms): 121 s on one H200.", "single points in HSE06, with the search for lower states, in our DFT code (171 atoms): 41 s on one H200.", "the whole cell's rough r²SCAN force constants, by finite differences, in our DFT code, 13 runs (170 atoms): 121 to 163 s each on one H200.", "r²SCAN saddle search and single point, in our DFT code, 7 runs (170 atoms): 13 to 20 s each on one H200.", "HSE06 saddle search and single point, in our DFT code, 6 runs (170 atoms): 28 to 42 s each on one H200.", "the molecule O₂ in each method, in our DFT code (2 atoms): 291 s on 8 vCPUs (AMD EPYC).", "r²SCAN saddle search and single point, in our DFT code, 5 runs (170 atoms): 229 to 413 s each on 8 vCPUs (AMD EPYC, Intel Xeon).", "HSE06 saddle search and single point, in our DFT code, 5 runs (170 atoms): 30 to 40 s each on one H100.", "the whole cell's rough r²SCAN force constants, by finite differences, in our DFT code, 5 runs (170 atoms): 135 to 159 s each on one H100."]}